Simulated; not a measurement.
{"formula": "SrB2C2", "space_group": "I4/mcm", "property": "lattice thermal conductivity", "of": {"temperature_K": 600}, "method": {"name": "the phonons' Boltzmann equation with three-phonon, four-phonon and isotope scattering, and wave-like tunnelling between branches, on forces from r²SCAN", "program": "The DFT code, phono3py 4.13 and FourPhonon 1.3, with our own scripts for the force constants", "known_error": "In our test of r²SCAN near 300 K on 44 crystals that are bonded in three dimensions, it lay typically 13% above single crystals' measured values and 50% above polycrystals', and one in ten was off by a factor of 2."}, "notes": ["The crystal is taken as perfectly ordered, and any mixing of its elements on one kind of site, as in a solid solution, would usually lower the conductivity, and greatly if their masses differ widely.", "The conductivity is a mean over directions, for the perfect lattice as it is at 0 K, whether or not that survives to this temperature.", "The force constants were fitted to the forces in 82 randomly displaced supercells, with Born charges found by perturbation theory with r²SCAN.", "The strongest bonds set the cubic forces' share, which says little of a loosely held atom.", "The carriers' medians are weighted by the heat that each mode carries, and that of the free path needn't be the product of the other two. These medians follow whichever modes still carry the heat, so more scattering can raise them.", "The carriers' speed along a direction is only its part that way, and the figures that name no direction are of the mean.", "Branches are counted from the lowest at each wavevector.", "The phonons' mesh has 810 wavevectors, and a listed mode's share of the heat is that of all its equivalent wavevectors together. The modes nearest Γ also stand for the longer waves that the mesh misses, so their shares, and those of the lowest frequencies, depend on the mesh.", "Tunnelling between branches is in the conductivity, and is left out of the shares of the heat and of the medians.", "The grains' walls are taken to scatter every phonon. The values by axis within one grain have the bulk crystal's tunnelling.", "Wavevectors q are in the reciprocal axes of the conventional cell."], "values": {"conductivity_W_per_m_K": 19, "conductivity_by_axis_W_per_m_K": {"a": 25, "b": 25, "c": 6.5}, "isotopically_pure_conductivity_W_per_m_K": 20, "conductivity_in_100_nm_grains_W_per_m_K": 15, "conductivity_by_axis_within_one_100_nm_grain_W_per_m_K": {"a": 20, "b": 20, "c": 3.8}, "frequency_below_which_heat_is_carried_in_100_nm_grains_cm-1": {"50%": 340, "90%": 729}, "percent_of_heat_by_the_lowest_three_branches_in_100_nm_grains": 22, "lattice_thermal_diffusivity_mm2_per_s": 6.5, "isochoric_heat_capacity_MJ_per_m3_K": 2.86, "heat_carriers": {"median_free_path_nm": 11, "median_speed_km_per_s": 6.6, "median_lifetime_ps": 1.5, "percent_of_heat_capacity_that_carries_half_the_heat": 5.0}, "heat_carriers_along_the_best_direction": {"median_speed_km_per_s": 6.4, "median_lifetime_ps": 1.4, "percent_of_heat_capacity_that_carries_half_the_heat": 3.0}, "heat_carriers_along_the_worst_direction": {"median_speed_km_per_s": 3.7, "median_lifetime_ps": 14, "percent_of_heat_capacity_that_carries_half_the_heat": 0.24}, "frequency_below_which_heat_is_carried_cm-1": {"50%": 316, "90%": 707}, "percent_of_heat_by_frequency_cm-1": {"0 to 100": 29, "100 to 200": 8, "200 to 300": 10, "300 to 400": 18, "400 to 500": 7, "500 to 600": 8, "600 to 700": 10, "700 to 800": 5, "800 to 900": 3, "over 900": 3}, "percent_of_heat_by_branch": {"1": 10, "2": 13, "3": 11, "4": 1, "5": 1, "6": 1, "7 to 30": 63}, "modes_that_carry_the_most_heat": [{"branch": 3, "at": "q = (1/9, 0, 0)", "equivalent_wavevectors": 4, "frequency_cm-1": 65, "speed_km_per_s": 8.2, "lifetime_ps": 33, "percent_of_heat": 3.6}, {"branch": 2, "at": "q = (1/9, 0, 0)", "equivalent_wavevectors": 4, "frequency_cm-1": 49, "speed_km_per_s": 6.6, "lifetime_ps": 42, "percent_of_heat": 2.9}, {"branch": 3, "at": "q = (1/9, 0, 1/5)", "equivalent_wavevectors": 8, "frequency_cm-1": 76, "speed_km_per_s": 6.9, "lifetime_ps": 15, "percent_of_heat": 2.2}, {"branch": 2, "at": "q = (1/9, 0, 1/5)", "equivalent_wavevectors": 8, "frequency_cm-1": 58, "speed_km_per_s": 5.7, "lifetime_ps": 21, "percent_of_heat": 2.2}, {"branch": 1, "at": "q = (1/9, 0, 1/5)", "equivalent_wavevectors": 8, "frequency_cm-1": 53, "speed_km_per_s": 4.7, "lifetime_ps": 30, "percent_of_heat": 2.1}, {"branch": 3, "at": "q = (0, 0, 1/5)", "equivalent_wavevectors": 2, "frequency_cm-1": 54, "speed_km_per_s": 6.4, "lifetime_ps": 39, "percent_of_heat": 1.6}, {"branch": 2, "at": "q = (2/9, 1/9, 1/5)", "equivalent_wavevectors": 16, "frequency_cm-1": 84, "speed_km_per_s": 4.5, "lifetime_ps": 12, "percent_of_heat": 1.1}, {"branch": 11, "at": "q = (2/9, 1/9, 4/5)", "equivalent_wavevectors": 16, "frequency_cm-1": 315, "speed_km_per_s": 13, "lifetime_ps": 1.6, "percent_of_heat": 1.1}], "heat_capacity_weighted_anharmonic_linewidth_percent_of_frequency": 1.6, "cubic_forces_at_classical_thermal_displacements_percent_of_harmonic": 17, "four_phonon_percent_of_heat_carrying_phonons_scattering": 9, "tunnelling_percent_of_conductivity": 3}, "structure": {"cell": {"a": 5.395, "c": 8.146}, "sites": [["Sr", "4a", 0, 0, 0.25], ["B", "8h", 0.1396, 0.6396, 0], ["C", "8h", 0.3416, 0.8416, 0]], "relaxed_in": "r²SCAN", "starting_structure": "a calculated one, made by putting other elements into a structure from the Materials Project or the Crystallography Open Database and relaxing it with the learned potential PET-OMat"}, "ground_state": {"method": "r²SCAN", "program": "dft", "energy_above_hull_meV_per_atom": 0, "magnetic_order": "none"}, "notes_on_the_results": {"notes": ["The conductivity would be 11% higher without four-phonon scattering, and 2% lower in the relaxation-time approximation.", "Our own correction for the longest sound waves, which phono3py's mesh samples poorly, gives 7% of the conductivity.", "Tunnelling isn't calculated again for the mean values without four-phonon scattering, with one isotope of each element and in grains, but is held at 0.60 W/(m K).", "By the fitted force constants, the lowest optical mode at Γ is 146 cm⁻¹, moving the atoms mostly perpendicular to c, with 96% of its kinetic energy on Sr; and the lowest mode of the waves that double the cell, at q = (1/2, 1/2, 0), is 112 cm⁻¹, moving the atoms mostly perpendicular to c, with 99% of its kinetic energy on Sr.", "A separate calculation of its harmonic spectrum, by frozen waves, found no imaginary mode at its own wavevectors.", "The remaining notes are on the crystal's structure and ground state.", "At its size, the gap in r²SCAN is typically 20 to 40% too narrow, by our tests, and can be under half the real one."]}, "run_times": {"this_property": ["Drawing of randomly displaced supercells: 1 s on 4 vCPUs (AMD EPYC).", "r²SCAN single point, 40 runs: from 7 s (30 atoms, 32 k-points) to 20 s (50 atoms, 12 k-points) on 16 vCPUs (AMD EPYC), summing to 7.2 min.", "r²SCAN single point, 46 runs: from 10 s (30 atoms, 12 k-points) to 25 s (50 atoms, 9 k-points) on 4 vCPUs (AMD EPYC), summing to 12 min.", "r²SCAN DFPT permittivity and Born charges with their ground state (10 atoms, 7×7×7 k-mesh, 11×11×11 k-mesh for the density and further k-points of its own for the field's response): 25 s on 16 vCPUs (AMD EPYC).", "phono3py and FourPhonon, phonon Boltzmann transport with three-phonon scattering and randomly sampled four-phonon processes, after a fit of force constants to given forces (10 atoms, 810 three-phonon q-points): 3.0 min on 16 vCPUs (Intel Xeon).", "Together these used 3.6 vCPU-hours."]}}